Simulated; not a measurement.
{"formula": "WSe2", "space_group": "P6_3/mmc", "property": "the optical frequencies, with the atoms that move in each", "method": {"name": "lattice dynamics at Γ, starting from the crystal as relaxed in optB88-vdW", "program": "VASP 6.6.1", "run_in": "optB88-vdW", "as_run": ["VASP calculated the vibrations at Γ from displacements in optB88-vdW, for the relaxed crystal."], "in_general": "The harmonic frequencies at the zone centre of the primitive cell are calculated in the ground state's own method and magnetic order, for a metal or an insulator. They leave out the longitudinal shift, anharmonicity and the rest of the zone, so they can't show that a crystal is stable. Against 15 or more crystals' measurements, r²SCAN's and HSE06's highest frequency was typically 2 or 3% off, more if soft. Our DFT code gives the force constants, or VASP the forces on displaced atoms, from which our own scripts take them. The scripts impose the crystal's symmetry and the acoustic sum rule, and find the modes."}, "notes": ["VASP calculated the vibrations at Γ from displacements in optB88-vdW, for the relaxed crystal."], "structure": {"cell": {"a": 3.33, "c": 13.233}, "sites": [["W", "2c", "1/3", "2/3", 0.25], ["Se", "4f", "1/3", "2/3", 0.6226]], "relaxed_in": "optB88-vdW", "starting_structure": "a measured one from the Crystallography Open Database"}, "values": {"lowest_optical_vibration_at_Γ_in_cm⁻¹": 20, "highest_vibration_at_Γ_without_the_longitudinal_shift_in_cm⁻¹": 295}, "notes_on_the_results": {"notes": ["Optical vibrations at Γ in cm⁻¹, each with the element that has the largest share of its kinetic energy: 20 (×2, 54% W), 36 (55% W), 166 (×2, 100% Se), 167 (×2, 100% Se), 235 (×2, 54% Se), 235 (×2, 54% Se), 239 (100% Se), 242 (100% Se), 293 (54% Se), 295 (55% Se). In a polar crystal these are the transverse frequencies.", "Each element's frequency in cm⁻¹, if one of its atoms moved in every primitive cell, all in step, with the other atoms held, as a root mean square over sites and directions: W 174 and Se 191. That leaves out the forces between an atom and its own copies, the nearest 3.3 Å away, so an atom that moved alone could be far faster. The root mean square of all the frequencies at Γ, with the three acoustic ones as zero, is 186 cm⁻¹."]}, "run_times": {"this_calculation": ["VASP, optB88-vdW forces in one displaced cell for Γ phonons, 8 runs (6 atoms): from 67 s (300 k-points) to 4.8 min (900 k-points) on 16 vCPUs, summing to 24 min."]}}